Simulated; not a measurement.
{"formula": "Sr3FeO4F", "space_group": "I4/mcm", "property": "magnetic ground state among collinear orders", "method": {"name": "r²SCAN+U (U = 2.5 eV on Fe)", "program": "dft", "known_error": "On oxides and halides with a U in our tests, it told rightly whether a magnet has a net moment or is an antiferromagnet in 158 of 184, missed measured ordered moments by 0.3 μB on average, and gave an order to 10 of 11 that really have none. Its competing phases and elements may have used any of our builds. Put on one zero, their energies agreed within 0.13 meV per atom in nine of ten, but about one magnetic run in fifty ended in another state."}, "notes": ["The moments are spins alone, and a site's is that within a sphere whose radius is about 0.4 of its atom's shortest bond.", "In our tests on oxides, the gap in r²SCAN with a U missed measured ones by 0.5 eV on average, and was about as often too wide as too narrow."], "caution": "Some of these results are doubtful; see the notes after them.", "structure": {"cell": {"a": 6.775, "c": 11.459}, "sites": [["Sr", "4a", 0, 0, 0.25], ["Sr", "8h", 0.165, 0.665, 0], ["Fe", "4b", 0, 0.5, 0.25], ["O", "16l", 0.1495, 0.6495, 0.3564], ["F", "4c", 0, 0, 0]], "relaxed_in": "r²SCAN+U (U = 2.5 eV on Fe)", "starting_structure": "a guess, made by putting other elements into another crystal's structure, and relaxing or resizing it with learned potentials"}, "values": {"magnetic_order": "antiferromagnetic", "kind_of_order_is_decided_in_this_method": true, "net_moment_μB_per_formula_unit": 0.0, "site_moments_μB": {"Fe": [3.7, -3.7], "O": [0.18, -0.18]}, "list_of_orders": [{"order": "the ground state's order (spins opposed in all of the Fe–Fe pairs at 4.79 Å and all at 5.73 Å)", "energy_meV_per_magnetic_atom": -6.7}, {"order": "spins opposed in half of the Fe–Fe pairs at 4.79 Å and all at 5.73 Å", "energy_meV_per_magnetic_atom": -5.4}, {"order": "spins opposed in none of the Fe–Fe pairs at 4.79 Å and all at 5.73 Å", "energy_meV_per_magnetic_atom": -3.6}, {"order": "spins opposed in half of the Fe–Fe pairs at 4.79 Å and half at 5.73 Å", "energy_meV_per_magnetic_atom": -3.4}, {"order": "parallel spins", "energy_meV_per_magnetic_atom": 0}]}, "ground_state": {"method": "r²SCAN+U", "program": "dft", "energy_above_hull_meV_per_atom": 12}, "notes_on_the_results": {"notes": ["By their coarse meshes of k-points, the list's energies can be several meV off.", "Spins are opposed in all of the Fe–Fe pairs at 4.79 Å and in all at 5.73 Å. The spins form alternating (101) layers, 2.9 Å apart.", "This is the lowest state found from eight collinear starts. The list's distances and energies, per Fe, are from rougher runs with fewer k-points, on the structure relaxed from parallel spins. With the full k-points, and relaxed only where that promised a gain, this state lies 6.7 meV per Fe below parallel spins. Relaxing this order promised next to no gain, so its structure is the one to which the parallel start relaxed. The list leaves out further states, from −2.4 up."]}}